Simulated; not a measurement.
{"formula": "BaYAuSe2S", "space_group": "Cmcm", "property": "large polarons", "method": {"name": "r²SCAN+rVV10, by Fröhlich's model and Feynman's solution of it, from the band masses, the Born charges and the vibrations at Γ, with the response to a field in r²SCAN", "program": "dft", "known_error": "In our tests on six simple semiconductors and halides, the electrons' coupling lay within 20% of the value that follows from measurements in five (listed by Devreese, arXiv:cond-mat/0004497) and was half of it in CuCl (whose measured phonon we took from memory), and holes, edges of d or f bands and compounds of Pb, Bi or Po weren't tested."}, "notes": ["Spin–orbit coupling is left out. Where an edge is made of the levels of Au or Se, other than s levels, it can change that carrier's mass severalfold, and the other values change with the mass.", "Masses are in electron masses, at the polar phonons' energy from each band edge, and α is the Fröhlich coupling. The model leaves out short-range forces, which can trap a carrier whatever its α.", "Here k is in the reciprocal vectors of the cell that is given.", "The remaining notes are on the crystal's structure and ground state.", "The gap in r²SCAN+rVV10 is typically 20 to 30% too narrow, by our tests."], "caution": "Some of these results are doubtful; see the notes after them.", "values": {"electron_frohlich_coupling": null, "electron_polaron_binding_meV": null, "electron_polaron_mass_m_e": null, "hole_frohlich_coupling": null, "hole_polaron_binding_meV": null, "hole_polaron_mass_m_e": null, "mean_longitudinal_polar_phonon_meV": null}, "structure": {"cell": {"a": 4.178, "b": 13.93, "c": 10.431}, "sites": [["Ba", "4c", 0, 0.2577, 0.25], ["Y", "4a", 0, 0, 0], ["Au", "4c", 0, 0.5316, 0.25], ["Se", "8f", 0, 0.3593, 0.5491], ["S", "4c", 0, 0.9264, 0.25]], "relaxed_in": "r²SCAN+rVV10", "starting_structure": "a calculated one from the Open Quantum Materials Database"}, "ground_state": {"method": "r²SCAN+rVV10", "program": "dft", "energy_above_hull_meV_per_atom": 28, "magnetic_order": "none"}, "notes_on_the_results": {"notes": ["A vibration at Γ is too near zero to tell whether the crystal would distort. It lies at 16i cm⁻¹, and its kinetic energy is 64% Au and 24% Se.", "ε∞ is 7.15. What follows is for the undistorted crystal, and leaves out any vibration that stays imaginary with the long wave's own field. By the others, 1/ε∞ − 1/ε₀, as a mean over directions, is 0.0764. The longitudinal polar modes that screen most lie between 19 and 32 meV. Of all this, only ε∞ counts as a value.", "Electrons, at the zone-boundary point k = (0, 1, 0): the conductivity mass is 0.73, and α uses ⟨√m⟩² = 0.77. Summed over the polar modes, α is 1.55, and with a mean phonon of 26 meV the length √(ħ/2mω) is 13.8 Å. The polaron is bound by 41.2 meV, and its mass is 0.99. None of these numbers for the electrons counts as a value, since the crystal may distort.", "Holes, at Γ: the conductivity mass is 0.45, and α uses ⟨√m⟩² = 0.54. Summed over the polar modes, α is 1.30, and with a mean phonon of 26 meV the length √(ħ/2mω) is 16.5 Å. The polaron is bound by 34.4 meV, and its mass is 0.60. With the band's anisotropy, the coupling is taken to add to the polaron's mass as α = 1.60 would in a round band. By direction and band, the masses run from about 0.20 to 1.1 or more, so one mass stands for them only roughly. None of these numbers for the holes counts as a value, since the crystal may distort.", "With so narrow a calculated gap, ε∞ and a light band's mass can be far off, and the polarons' values with them."]}, "run_times": {"this_property": ["r²SCAN+rVV10 finite-difference Γ-point phonons with their ground state (12 atoms, 81 k-points): 2.6 min on 16 vCPUs (Intel Xeon).", "r²SCAN DFPT permittivity and Born charges with their ground state (12 atoms, 81 k-points, further k-points of its own for the field's response): 72 s on 16 vCPUs (Intel Xeon).", "r²SCAN+rVV10 single point with band energies, 2 runs (12 atoms, 48 k-points, bands at 56 k-points): 6 to 9 s each on 16 vCPUs.", "Together these used 65 vCPU-minutes."]}}